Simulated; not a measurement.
{"formula": "TiNiRhPt", "space_group": "Pmmm", "property": "magnetic ground state among collinear orders", "method": {"name": "r²SCAN", "program": "dft", "known_error": "On metals of V to Ni other than oxides and halides in our tests, it told rightly whether a magnet has a net moment or is an antiferromagnet in 82 of 96, made strong magnets' net moments 14% too large on average, and gave moments to 13 of 22 that have no magnetic order. Its competing phases and elements may have used any of our builds. Put on one zero, their energies agreed within 0.13 meV per atom in nine of ten, but about one magnetic run in fifty ended in another state."}, "notes": ["The moments are spins alone, and a site's is that within a sphere whose radius is about 0.4 of its atom's shortest bond.", "The values with spin–orbit coupling rest on a further run, with no atom moved and the spins started along c. All the others leave it out.", "Moments that are too large can reverse the polarisation's sign, as they do in iron.", "In our tests r²SCAN made most magnetic metals' net moments too large, a few by over half. A weak moment can be several times too large, and even a large one may not be real."], "caution": "Some of these results are doubtful; see the notes after them.", "values": {"magnetic_order": "ferromagnetic", "kind_of_order_is_decided_in_this_method": true, "net_moment_μB_per_formula_unit": 0.7, "magnetisation_T": 0.15, "site_moments_μB": {"Ti": -0.14, "Ni": 0.59, "Rh": 0.25, "Pt": 0.13}, "spin_polarisation_at_fermi_level_percent": -58, "with_spin_orbit": {"sizes_of_spin_moments_μB": {"Ni": 0.58, "Rh": 0.24}, "net_spin_moment_μB_per_formula_unit": 0.68}, "without_it_on_the_same_k_points": {"sizes_of_spin_moments_μB": {"Ni": 0.59, "Rh": 0.25}, "net_spin_moment_μB_per_formula_unit": 0.69}, "list_of_orders": [{"order": "parallel spins", "energy_meV_per_magnetic_atom": 0}, {"order": "spins opposed in all of the Ni–Ni pairs at 3.65 Å and none at 3.91 Å (0.4 μB on Ni and no moment on Rh)", "energy_meV_per_magnetic_atom": 47}, {"order": "spins opposed in all of the Ni–Ni pairs at 3.65 Å and all at 3.91 Å (0.4 μB on Ni and no moment on Rh)", "energy_meV_per_magnetic_atom": 51}, {"order": "no moments", "energy_meV_per_magnetic_atom": 56}]}, "structure": {"cell": {"a": 3.651, "b": 3.786, "c": 3.917}, "sites": [["Ti", "1a", 0, 0, 0], ["Ni", "1g", 0, 0.5, 0.5], ["Rh", "1f", 0.5, 0.5, 0], ["Pt", "1d", 0.5, 0, 0.5]], "relaxed_in": "r²SCAN", "starting_structure": "a calculated one from the Alexandria database"}, "ground_state": {"method": "r²SCAN", "program": "dft", "energy_above_hull_meV_per_atom": 0}, "notes_on_the_results": {"notes": ["By their coarse meshes of k-points, the list's energies can be several meV off.", "The polarisation is averaged over about 0.1 eV, and is negative since it favours the minority spin.", "This is the lowest state found from 11 collinear starts. The list's distances and energies, per Ni, are from rougher runs with fewer k-points, on the structure relaxed from parallel spins. With the full k-points, and relaxed only where that promised a gain, the best other state lies 49 meV per Ni higher. The list leaves out further states, from +59 up."]}}